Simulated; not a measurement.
{"formula": "HfTi2AlN", "space_group": "P4/mmm", "property": "optical response and colour of a metal", "method": {"name": "r²SCAN", "program": "dft", "known_error": "In our tests on 21 metals, its reflectance near 633 nm missed the measured one by 4 percentage points in the median, but by 19 to 28 in copper, TiN and AuAl₂, and in an earlier test by 38 in VN."}, "notes": ["The spectrum is that of independent particles, without local fields or spin–orbit coupling. The free electrons' damping isn't calculated, but taken as 0.1 eV. The transitions between bands are smeared by 0.1 eV, and their lifetimes, which would smooth peaks and dips, are left out.", "A reflectance is a flat surface's at normal incidence, and the colour is that of its mirror reflection in daylight. They and ε are means over polarisations. The film is free-standing and has that mean ε, and the sunlight is AM1.5G. The sphere is far smaller than the wavelength, and a value for a range is a mean over photon energy. The dip is the lowest clear local minimum from 390 to 750 nm, and its place is only rough.", "These are the figures of the magnetic order that is given, and can change much with that order. The plasma energy and colour can be far off if the moments are false.", "The lowest plasmon is taken as the first energy at which ε₁ rises through zero with an ε₂ under 2, or under 5 if that zero is sharp. The strongest peak of energy loss can lie far higher. Over 8 eV ε₁ often grazes zero, so the plasmon can be many eV wide, and another zero could have counted. Its energy hasn't been tested against measurement."], "caution": "The crystal's structure or ground state is in some doubt; see the notes after the results.", "values": {"unscreened_plasma_energy_of_free_electrons_eV": 2.03, "least_unscreened_plasma_energy_over_polarisations_eV": 1.87, "polarisation_of_plasmon_and_onset": "across c", "lowest_plasmon_eV": 17.26, "interband_onset_eV": null, "reflectance_percent": {"450 nm": 53, "550 nm": 52, "633 nm": 47, "650 nm": 45}, "permittivity_at_633_nm": {"ε1": 12, "ε2": 18}, "dip_in_reflectance": {"wavelength_nm": 690, "reflectance_percent": 44}, "interband_ε2": {"0.5 eV": 54, "0.75 eV": 35, "1 eV": 29, "1.25 eV": 24, "1.5 eV": 18, "2 eV": 19, "3 eV": 18, "5 eV": 6.3}, "colour_CIELAB": {"L*": 77, "a*": -2, "b*": -3, "C*": 3}, "sunlight_absorbed_by_an_opaque_piece_percent": 48, "daylight_through_a_10_nm_film_percent": 20, "width_of_hyperbolic_range_eV": 0.0, "absorption_of_a_small_sphere_in_water_um2_per_um3": {"400 to 700 nm": 11, "700 to 1350 nm": 5.7}, "mean_interband_ε2_from_800_to_2500_nm": 30}, "structure": {"cell": {"a": 4.08, "c": 4.482}, "sites": [["Hf", "1a", 0, 0, 0], ["Ti", "2e", 0, 0.5, 0.5], ["Al", "1c", 0.5, 0.5, 0], ["N", "1b", 0, 0, 0.5]], "relaxed_in": "r²SCAN", "starting_structure": "a calculated one from the Alexandria database"}, "ground_state": {"method": "r²SCAN", "program": "dft", "energy_above_hull_meV_per_atom": 77, "magnetic_order": "antiferromagnetic"}, "notes_on_the_results": {"notes": ["The free electrons' plasma energy is 2.03 eV (2.1 across c and 1.9 along c). The plasmon is given for light polarised across c, where the crystal conducts best. That polarisation's ε₁ first rises through zero at 0.62 eV, but with an ε₂ of 42 that is too damped to count as a plasmon. The lowest zero that is sharp, or has little loss, is the plasmon at 17.26 eV.", "Up to 8 eV, the mean ε₂ of the transitions between bands has local peaks of 23 at 2.4 eV and 10 at 6.0 eV. For light polarised across c, the ε₂ of the transitions between bands is already over 1 at 0.3 eV, the lowest energy that is looked at, so no onset is given. A clear window, in which it stays under 1 just above the plasmon, is looked for only where the plasmon lies under 5 eV.", "Between 0.5 and 5 eV, a small sphere of it in water absorbs with its most prominent peak at 4.92 eV, where its cross-section for each volume is 71 μm² per μm³ and ε is −1.9 + 6.2i for the polarisation that absorbs most. The sphere's plasmon needs ε₁ near −3.5 and a small ε₂.", "From 5.10 eV to 5.54 eV, ε₁ is negative for one polarisation and positive for another, and that is the widest of several such stretches. But to count as hyperbolic it has to be larger in size than ε₂ in both, and no such range is 0.05 eV wide. Within that stretch it comes nearest at 5.19 eV, where ε is 0.43 + 6.4i across c and −0.39 + 6.1i along c.", "The remaining notes are on the crystal's structure and ground state.", "Only some starts reach its moments, and DFT often gives such a metal moments that the real one lacks, so this one's may not be real."]}, "run_times": {"this_property": ["r²SCAN single point with independent-particle optics (10 atoms, 576 k-points, 288-point k-mesh for the optics, 135 bands, k·p interpolation between the k-points, spin-polarised): 1.9 min on 16 vCPUs (Intel Xeon)."]}}